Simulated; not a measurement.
{"property": "binding of a point defect to a dislocation", "host": "SiC", "host_structure": "4H", "dislocation": "threading edge (a-type) dislocation", "burgers_vector": "1/3⟨11-20⟩, 3.08 Å long", "line": "[0001]", "glide_plane": "{1-100}", "form": "a bonding from a further search", "defect": "interstitial O", "series": ["Interstitials at the threading edge (a-type) dislocation in 4H-SiC, by defect", "Interstitial O at the dislocations of 4H-SiC, by dislocation"], "definition": "The defect's energy in the perfect crystal less that at its best place found at the core, each over the same cell without it, so that a positive value means attraction. The defect is defined by the atoms added and removed, and may take any shape. The main value has the Fermi level at the middle of each method's own gap, and on each side the charge that HSE06 makes stable there, among those found. The cores' own bands keep their filling.", "cell": "A periodic cell of 480 atoms, 10.1 Å long along the line, has two straight dislocations of opposite sign. Each lies 14 Å from the nearest other, and the cell was strained to cancel its mean stress, except along the line. One dislocation takes the defect.", "method": "Plane-wave PAW DFT in our DFT code, at 0 K, with no vibrations or spin–orbit coupling. Every run has a cutoff of 330 eV (the middle of its fade, and below the program's default for many elements) and Gaussian smearing of 0.01 eV. r²SCAN relaxed the structures, at its own lattice. The values in HSE06 and a dielectric-dependent r²SCAN hybrid (15.1% exact exchange, which is 1/ε∞ in r²SCAN) are single points on those. Each supercell's energy follows our DFT code's search for lower electronic states, magnetic ones included. The reference is a perfect supercell of 480 atoms with the same length along the line. Forces are under 0.02 eV/Å, at the k-point (¼, ¼, ¼). Charged cells have Kumagai and Oba's correction, with r²SCAN's static permittivity (a mean of 10.0), and the two cells are aligned by the potential at the atoms farthest from the cores. A charge counts only where our own test finds its carriers bound to the defect, and not spread through the cell or along a core. A carrier that only a hybrid's own relaxation would trap is missed.", "search": "At the core the learned potential PET-MAD made 96 relaxations, from unlike hollows and other places and from random leaps. At each charge of the main search another learned potential relaxed 76 starts. In 120 more in all, the interstitial had changed places with a near atom. DFT relaxed 12 structures: the lowest of those, and at other charges its own lowest and some with a bond opened. The perfect crystal was searched likewise, with 19 in DFT.", "known_errors": "This kind of calculation missed its small check against measurements. In Si, r²SCAN binds neutral O 44% and neutral B 90% more strongly than measured, and neutral Au 53% more weakly, though measurements average over sites. A weaker check of sites, mostly against images of nitride alloys, passed with 9 of 10: in eight cases in GaN, AlN and diamond (four from one experiment) r²SCAN puts the solute on the observed side of the core, as its size alone would, and in GaN it picks the dislocation that gathers more Al, but not the one that gathers more Mg. Binding energies in other hosts, and the charge levels, are unchecked. In 15 repeats, a cell with 1.8 times the atoms changed r²SCAN's binding by 0.025 eV (3%) on average, and by up to 0.08 eV (20%) for a charged dopant in GaAs. In 5, a longer line changed it by 0.016 eV (1%) on average. In 29 random cases, two searches from different seeds, one twice as wide and neither with exchanges of atoms, gave main values within 0.05 eV in 25. For a vacancy and an interstitial in SiC they differed by 0.6 and 0.7 eV (19 and 66%). In 6 cases the energy at some charge differed by over 0.1 eV, so the other charges and the levels are less sure. On 67 bindings in 14 semiconductors, r²SCAN in VASP differed by 0.024 eV (2%) on average, and at most by 0.18 eV (43%), for Cu in InP. That leaves out five in which VASP ended in another spin state, and those in which it gave no value. In 58 tests of r²SCAN, PBEsol and RPBE on small cells, these settings gave forces within 0.5% of those at 600 eV with the default cores.", "doubts": ["Some of these results are doubtful; see the notes after them."], "charge": {"at_the_core": 1, "in_the_perfect_crystal": 0}, "binding_energy_eV": {"r²SCAN": 6.57, "HSE06": 6.64, "dielectric-dependent r²SCAN hybrid": 6.75}, "agreement": "All find attraction. They span 0.18 eV, or 3% of their mean size.", "by_charge": {"+2": {"r²SCAN at the core": "3 Si at 1.77–1.90 Å, 0.0 μB", "r²SCAN in the perfect crystal": "leaves holes in a band"}, "+1": {"r²SCAN at the core": "3 Si at 1.76–1.90 Å, 1.0 μB", "r²SCAN in the perfect crystal": "1 C + 2 Si at 1.39–1.77 Å, 1.0 μB", "binding_eV": {"r²SCAN": 7.73, "HSE06": 7.77}}, "0": {"r²SCAN at the core": "3 Si at 1.74–1.81 Å, 0.0 μB", "r²SCAN in the perfect crystal": "1 C + 1 Si at 1.41–1.59 Å, 0.0 μB", "binding_eV": {"r²SCAN": 6.59, "HSE06": 6.46}}, "−1": {"r²SCAN at the core": "not calculated", "r²SCAN in the perfect crystal": "1 C + 1 Si at 1.42–1.63 Å, 1.0 μB, and metastable, as freeing carriers to a band gains 0.27 eV"}, "−2": {"r²SCAN at the core": "changes the other dislocation's bonds, probably by passing carriers to it", "r²SCAN in the perfect crystal": "4 Si at 1.77–1.79 Å, 0.0 μB"}}, "charge_levels": {"about": "Transitions between the charges that count, in eV above the perfect crystal's valence edge, so with no shallow, hydrogen-like ones. HSE06 has only the charges that r²SCAN makes stable in or near its gap, at the core or in the crystal. The core's are given only within the window in which the clean core stays neutral, as judged by the clean array's bands and by opening or forming a bond to trap two carriers, with like trials of one. Here it's narrowed by a deeper trap, which separate runs found by relaxing a guest's charged form without the guest.", "r²SCAN": {"crystal's_gap": 2.61, "in_the_perfect_crystal": {"+1/0": 0.15, "0/−2": 2.01}, "window": [0.69, 1.22], "at_the_core": {"+2/+1": 0.77}, "binding_eV_with_the_Fermi_level_at_the_window's_ends": [7.26, 6.65]}, "HSE06": {"crystal's_gap": 3.14, "in_the_perfect_crystal": {"+1/0": 0.44, "0/−2": 2.49}, "window": [0.97, 1.71], "at_the_core": {"+2/+1": 1.15}, "binding_eV_with_the_Fermi_level_at_the_window's_ends": [7.42, 6.5]}}, "by_place": {"about": "r²SCAN's binding at each unlike place that it relaxed, with the charge 0 there and in the perfect crystal.", "columns": ["x from the core's middle (Å)", "y", "the clean site's volume (% over the crystal's)", "nearest atoms", "binding (eV)"], "rows": [[0.3, 2.2, 1.0, "3 Si at 1.74–1.81 Å", 6.59], [-2.2, 0.2, 7.1, "3 Si at 1.75–1.93 Å", 5.89]]}, "structures_in_r²SCAN": {"about": "Of the main states. Atoms are given in Å from the guest, with z along the line, and at the core y normal to {1-100}. The crystal's nearest neighbours are 1.89 Å apart. An interstitial's clean site is the six nearest atoms of the clean cell. A Löwdin charge depends on its basis, and suits only a comparison of the two places.", "clean_core": {"period_ang": 10.08, "in_10.08_ang_of_line": {"rings_of_3_4_5_or_7_atoms": {"4": 1, "5": 2, "7": 2}, "atoms_without_their_four_usual_neighbours": {"C bonded to 1 C and 3 Si": 2, "C bonded to 3 Si": 3, "Si bonded to 3 C": 3, "Si bonded to 3 C and 1 Si": 2}}, "shortest_and_longest_bonds_ang": {"Si–C": [1.74, 2.07], "Si–Si": [2.21, 2.21], "C–C": [1.63, 1.63]}, "least_and_greatest_bond_angle_deg": [81, 135]}, "at_the_core": {"ang_from_the_core's_middle": 2.2, "side": "level with its middle", "clean_site's_Voronoi_volume_percent_over_the_crystal's": 7.1, "electron's_potential_energy_at_the_clean_site_over_the_far_atoms'_eV": 0.03, "nearest_atoms": "3 Si at 1.76–1.90 Å", "host_atoms_that_moved_over_0.3_bonds": 1, "Lowdin_charge_e": -0.72, "moment_added_to_the_cell_muB": 1.0, "charge_correction_eV": 0.08, "atoms": ["O 0.00 0.00 0.00", "Si -1.11 -1.16 0.71", "Si -0.30 1.67 0.70", "Si 0.44 -0.16 -1.84", "C -2.70 -0.31 0.08", "C 1.11 2.53 0.04", "C -1.22 0.69 -2.42", "C -0.62 -2.89 0.08", "C -1.03 -1.18 2.57", "C -0.32 1.61 2.57", "Si 2.55 1.55 0.69", "C -1.81 2.47 0.05", "C 1.77 0.94 -2.42", "C 0.90 -1.95 -2.38", "Si -2.66 -0.31 -1.81", "Si 0.27 -0.04 3.26"]}, "in_the_perfect_crystal": {"nearest_atoms": "1 C + 1 Si at 1.41–1.59 Å", "host_atoms_that_moved_over_0.3_bonds": 0, "Lowdin_charge_e": -0.57, "moment_added_to_the_cell_muB": 0.0, "relaxation_volume_from_the_cell's_pressure_ang3": 10.3, "atoms": ["O 0.00 0.00 0.00", "C 0.00 1.05 -0.93", "Si 0.00 -1.59 0.04", "Si -1.59 1.67 -0.19", "Si 1.59 1.67 -0.19", "C 0.00 -1.35 1.90", "Si 0.00 0.55 2.28", "C -1.53 1.52 1.71", "C 1.53 1.52 1.71", "C -1.56 -2.15 -0.76", "C 1.56 -2.15 -0.76", "Si 0.00 0.67 -2.74", "C -3.05 0.62 -0.78", "C 3.05 0.62 -0.78", "Si -3.04 -1.17 -0.12", "Si 3.05 -1.17 -0.12"]}}, "notes_on_the_results": {"doubts": ["With the guest taken out again, the dislocation relaxed up to 1.05 eV below the clean cell in r²SCAN. In every method such a fall is taken off the binding of each state whose core has changed in that way, which for the main one is 1.05 eV in r²SCAN, 1.24 eV in HSE06 and 1.08 eV in the dielectric-dependent r²SCAN hybrid. A state that is only about halfway there is unsure by the whole fall, and a level includes any difference between its two charges' falls.", "In r²SCAN the clean cell would itself take up charge at that Fermi level, so the neutral line isn't the true reference there.", "The cell's two cores are bonded differently, and the defect's has more dangling bonds than the other, so a better rebuilt core would probably bind less."]}, "run_times": ["r²SCAN relaxation of the host alone in the dipole's cell, with a search for lower electronic states, in our DFT code (480 atoms): 604 s on 16 vCPUs (AMD EPYC).", "a search of a defect's sites and shapes, with the learned potential PET-MAD, 2 runs (480 atoms): 524 to 572 s each on 16 vCPUs (AMD EPYC).", "r²SCAN relaxation of the defect in the dipole's cell, with a search for lower electronic states, in our DFT code, 12 runs (481 atoms): 18 to 61 s each on one H100.", "relaxations with a learned potential, and not DFT, 15 runs (481 atoms): 6 to 28 s each on one shared H100.", "r²SCAN relaxation of the host after the guest has left, in the dipole's cell, with a search for lower electronic states, in our DFT code, 3 runs (480 atoms): 16 to 61 s each on one H100.", "HSE06 single point of the defect in the dipole's cell, with a search for lower electronic states, in our DFT code, 3 runs (481 atoms): 24 to 30 s each on one H100.", "HSE06 single point of the host alone in the dipole's cell, with a search for lower electronic states, in our DFT code (480 atoms): 24 s on one H200.", "HSE06 single point of the host after the guest has left, in the dipole's cell, with a search for lower electronic states, in our DFT code, 2 runs (480 atoms): 23 to 26 s each on one H100.", "r²SCAN relaxation of carriers that the clean core traps, in the dipole's cell, with a search for lower electronic states, in our DFT code, 13 runs (480 atoms): 650 to 3,974 s each on 16 vCPUs (AMD EPYC, Intel Xeon).", "HSE06 single point of carriers that the clean core traps, in the dipole's cell, with a search for lower electronic states, in our DFT code, 2 runs (480 atoms): 26 to 27 s each on one H200.", "HSE06 single point of carriers that the clean core traps, in the dipole's cell, with a search for lower electronic states, in our DFT code, 4 runs (480 atoms): 965 to 1,802 s each on 16 vCPUs (AMD EPYC, AMD EPYC 9755, Intel Xeon).", "r²SCAN relaxation of the host after the guest has left, in the dipole's cell, with a search for lower electronic states, in our DFT code (480 atoms): 831 s on 16 vCPUs (Intel Xeon).", "dielectric-dependent r²SCAN hybrid single point of the defect in the dipole's cell, with a search for lower electronic states, in our DFT code (481 atoms): 30 s on one H100.", "dielectric-dependent r²SCAN hybrid single point of the host alone in the dipole's cell, with a search for lower electronic states, in our DFT code (480 atoms): 31 s on one H200.", "dielectric-dependent r²SCAN hybrid single point of the host after the guest has left, in the dipole's cell, with a search for lower electronic states, in our DFT code (480 atoms): 32 s on one H100.", "r²SCAN relaxation of the host alone in the perfect supercell, with a search for lower electronic states, in our DFT code (480 atoms): 204 s on 16 vCPUs (AMD EPYC).", "r²SCAN relaxation of the defect in the perfect supercell, with a search for lower electronic states, in our DFT code, 19 runs (481 atoms): 16 to 86 s each on one H100.", "HSE06 single point of the defect in the perfect supercell, with a search for lower electronic states, in our DFT code, 3 runs (481 atoms): 25 to 29 s each on one H100.", "HSE06 single point of the host alone in the perfect supercell, with a search for lower electronic states, in our DFT code (480 atoms): 27 s on one H100.", "dielectric-dependent r²SCAN hybrid single point of the defect in the perfect supercell, with a search for lower electronic states, in our DFT code (481 atoms): 30 s on one H100.", "dielectric-dependent r²SCAN hybrid single point of the host alone in the perfect supercell, with a search for lower electronic states, in our DFT code (480 atoms): 33 s on one H100."]}